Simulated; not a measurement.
{"conductor": "NbP (TaAs type)", "space_group": "I4_1md (109)", "shape": "a free-standing (112) film whose faces are the two unlike sides of one cut, with the upper ending in Nb", "atoms_in_the_bare_cut's_repeat": "Nb28P28", "nominal_thickness_nm_at_r²SCAN's_lattice": 3.07, "series": ["The (112) films of NbP (TaAs type) whose faces are the two unlike sides of one cut, with the upper ending in Nb", "Conductors' bare films of about 3 nm in thickness"], "about": "The ballistic conductance counts the channels that are open along the current, with the atoms at rest. It's the most that this perfect periodic structure could pass, with ideal contacts, and isn't a resistivity: a real line conducts far less once it's longer than a mean free path, and roughness can scatter its surface's states most.", "method": "Plane-wave PAW DFT in VASP, in r²SCAN, PBEsol, RPBE and PBEsol+SOC, at 450 eV, with the datasets P and Nb_pv, about 15 Å of vacuum and no dipole correction. The structure is r²SCAN's, and in PBEsol and RPBE it's scaled evenly to that method's own bulk volume, without being relaxed again. PBEsol+SOC adds spin–orbit coupling to PBEsol's converged potential, without further self-consistency. The self-consistent run, which gives the work function, has a Gaussian smearing of 0.06 eV, and k-points that span 60 Å or more. In its fixed potential we took the bands and their slopes at 130 k-points in r²SCAN. Our own script then continued each level linearly across its cell of that mesh, found the chemical potential at 300 K, and averaged the number of open channels over the electrons' energies. The bulk's values are calculated likewise, along the same direction, with our tests' finer mesh and shorter step, which may still leave them a few per cent too high. The nominal thickness is that of a layer that holds the conductor's atoms at the bulk's mean volume for an atom. The excess energy is at 0 K, over as much of the bulk crystal as its atoms make. 1 fΩ m² is 10⁻¹⁵ Ω m², and one quantum is 77.5 µS.", "structure_found_by": "It's a flat cut through the crystal. It keeps r²SCAN's bulk lattice along its plane, in the shortest repeat. PBEsol relaxed all its atoms, both as cut and from a shaken start with no symmetry. The shaken one ended no lower, to within 14 meV, so r²SCAN then relaxed the other. Longer repeats and other packings weren't searched, so it needn't be the lowest form, and a real film might reconstruct or break up. r²SCAN's relaxation has 0.1 eV of smearing, and k-points that span 40 Å or more. With those it also tried a start with parallel moments and one with mixed signs. The cell is 0.031 eV lower with moments, so it was relaxed again with them, and the other methods start from those. Each method's final run also started from larger moments, whose state is taken, with no further relaxation, if it's over 3 meV lower. Another magnetic order may be lower still.", "tests": "Our sums gave free electrons' exact conductance within 1% in one, two and three dimensions, but they can miscount at a node or a small gap, usually upwards, unless the mesh there is very fine. Several metals' bulk conductances are within about 1% of those that a second code, our DFT code, gave by another method, and CoSi's and CuAl2's within 3%. A finer mesh moved most tested bulks' by at most about 1%. In seven films, of Cu, Ru, Mo, NiAl, MoP, CoSi and NbAs, a cutoff of 600 eV, 5 Å more vacuum, denser k-points or a finer mesh for the bands moved r²SCAN's conductance by at most 1.1%, its excess energy by 0.4% and its work function by 0.03 eV (0.7%). ", "lab_check": "The conductance hasn't been checked against measurements. The work functions missed our check, on 24 clean faces of ten elements, in films of 1.5 nm or more, against Derry, Kern and Worth's recommended values (as arXiv:1902.07811 quotes them). On average r²SCAN's were 0.28 eV (5.9%) off, PBEsol's 0.20 eV (4.2%) and RPBE's 0.41 eV (8.7%), mostly too low, where our mark was 5%. Their changes between faces were 38 to 43% off, against a mark of 35%, though about 89% had the right sign.", "doubts": ["Some of these results are doubtful; see the notes after them."], "results": {"r²SCAN": {"ballistic_conductance_along": {"[1-10]": {"in_quanta_of_2e2_over_h_per_nm_of_width": 3.33, "per_area_of_the_cross_section_per_fOhm_m2": 0.0842, "the_bulk's_per_fOhm_m2": 0.0623, "over_the_bulk's": 1.35, "quanta_with_the_chemical_potential_shifted_by_eV": {"-0.2": 3.31, "-0.1": 2.86, "+0.1": 3.63, "+0.2": 5.43}, "percent_in_the_up_spin": 59, "conductivity_over_the_bulk's_if_all_states_had_one_lifetime": 0.453}, "[11-1]": {"in_quanta_of_2e2_over_h_per_nm_of_width": 3.37, "per_area_of_the_cross_section_per_fOhm_m2": 0.0853, "the_bulk's_per_fOhm_m2": 0.035, "over_the_bulk's": 2.44, "quanta_with_the_chemical_potential_shifted_by_eV": {"-0.2": 3.78, "-0.1": 3.29, "+0.1": 3.16, "+0.2": 5.15}, "percent_in_the_up_spin": 61, "conductivity_over_the_bulk's_if_all_states_had_one_lifetime": 1.3}}, "density_of_states_at_the_chemical_potential_per_eV_and_atom_of_the_conductor": 0.237, "the_bulk's_density_of_states": 0.0444, "mean_of_the_two_faces'_work_functions_eV": 4.1, "excess_energy_eV_per_atom": 0.141, "excess_energy_per_nominal_surface_J_m2": 2.16, "moments_in_the_atoms'_spheres_muB": {"least": -0.02, "most": 0.68, "sum": 1.26}}, "PBEsol": {"lengths_scaled_by": 0.9912, "ballistic_conductance_along": {"[1-10]": {"in_quanta_of_2e2_over_h_per_nm_of_width": 4.08, "per_area_of_the_cross_section_per_fOhm_m2": 0.104, "the_bulk's_per_fOhm_m2": 0.0672, "over_the_bulk's": 1.55, "quanta_with_the_chemical_potential_shifted_by_eV": {"-0.2": 4.86, "-0.1": 4.53, "+0.1": 4.91, "+0.2": 5.94}, "conductivity_over_the_bulk's_if_all_states_had_one_lifetime": 0.68}, "[11-1]": {"in_quanta_of_2e2_over_h_per_nm_of_width": 3.21, "per_area_of_the_cross_section_per_fOhm_m2": 0.0819, "the_bulk's_per_fOhm_m2": 0.0378, "over_the_bulk's": 2.17, "quanta_with_the_chemical_potential_shifted_by_eV": {"-0.2": 3.98, "-0.1": 3.67, "+0.1": 4.5, "+0.2": 6.33}, "conductivity_over_the_bulk's_if_all_states_had_one_lifetime": 1.14}}, "density_of_states_at_the_chemical_potential_per_eV_and_atom_of_the_conductor": 0.201, "the_bulk's_density_of_states": 0.0478, "mean_of_the_two_faces'_work_functions_eV": 4.14, "excess_energy_eV_per_atom": 0.153, "excess_energy_per_nominal_surface_J_m2": 2.37, "moments_in_the_atoms'_spheres_muB": "none"}, "RPBE": {"lengths_scaled_by": 1.0047, "ballistic_conductance_along": {"[1-10]": {"in_quanta_of_2e2_over_h_per_nm_of_width": 3.97, "per_area_of_the_cross_section_per_fOhm_m2": 0.0999, "the_bulk's_per_fOhm_m2": 0.0644, "over_the_bulk's": 1.55, "quanta_with_the_chemical_potential_shifted_by_eV": {"-0.2": 4.66, "-0.1": 4.33, "+0.1": 4.94, "+0.2": 6.0}, "conductivity_over_the_bulk's_if_all_states_had_one_lifetime": 0.682}, "[11-1]": {"in_quanta_of_2e2_over_h_per_nm_of_width": 3.11, "per_area_of_the_cross_section_per_fOhm_m2": 0.0783, "the_bulk's_per_fOhm_m2": 0.0364, "over_the_bulk's": 2.15, "quanta_with_the_chemical_potential_shifted_by_eV": {"-0.2": 4.07, "-0.1": 3.65, "+0.1": 4.53, "+0.2": 6.29}, "conductivity_over_the_bulk's_if_all_states_had_one_lifetime": 1.13}}, "density_of_states_at_the_chemical_potential_per_eV_and_atom_of_the_conductor": 0.213, "the_bulk's_density_of_states": 0.0503, "mean_of_the_two_faces'_work_functions_eV": 3.92, "excess_energy_eV_per_atom": 0.124, "excess_energy_per_nominal_surface_J_m2": 1.88, "moments_in_the_atoms'_spheres_muB": "none"}, "PBEsol+SOC": {"lengths_scaled_by": 0.9912, "ballistic_conductance_along": {"[1-10]": {"in_quanta_of_2e2_over_h_per_nm_of_width": 4.04, "per_area_of_the_cross_section_per_fOhm_m2": 0.103, "the_bulk's_per_fOhm_m2": 0.0602, "over_the_bulk's": 1.71, "quanta_with_the_chemical_potential_shifted_by_eV": {"-0.2": 4.8, "-0.1": 4.44, "+0.1": 4.82, "+0.2": 5.87}, "conductivity_over_the_bulk's_if_all_states_had_one_lifetime": 0.788}, "[11-1]": {"in_quanta_of_2e2_over_h_per_nm_of_width": 3.11, "per_area_of_the_cross_section_per_fOhm_m2": 0.0793, "the_bulk's_per_fOhm_m2": 0.0344, "over_the_bulk's": 2.31, "quanta_with_the_chemical_potential_shifted_by_eV": {"-0.2": 3.85, "-0.1": 3.56, "+0.1": 4.28, "+0.2": 6.04}, "conductivity_over_the_bulk's_if_all_states_had_one_lifetime": 1.3}}, "density_of_states_at_the_chemical_potential_per_eV_and_atom_of_the_conductor": 0.204, "the_bulk's_density_of_states": 0.0472}}, "agreement_on_the_conductance_per_area": {"[1-10]": {"range_across_methods_as_percent_of_their_mean": 20, "it_is": "above the bulk's in every method"}, "[11-1]": {"range_across_methods_as_percent_of_their_mean": 9, "it_is": "above the bulk's in every method"}}, "inside_the_film": {"about": "In r²SCAN. The shares of the conductance along [1-10] weigh each state by its projections on the atoms' spheres, which favour d orbitals.", "layers": 28, "spacings_of_the_top_layers_in_the_bulk_and_here_A": [[0.363, 0.019], [1.827, 1.954], [0.363, 0.434]], "percent_of_the_conductance_by_layer_from_the_top": [["Nb2", 19.6], ["P2", 1.1], ["Nb2", 8.4], ["P2", 0.4], ["Nb2", 5.4], ["P2", 0.3], ["Nb2", 4.3], ["P2", 0.2], ["Nb2", 3.7], ["P2", 0.1], ["Nb2", 3.1], ["P2", 0.1], ["Nb2", 3.0], ["P2", 0.1], ["Nb2", 2.9], ["P2", 0.1], ["Nb2", 3.1], ["P2", 0.2], ["Nb2", 3.5], ["P2", 0.2], ["Nb2", 3.8], ["P2", 0.3], ["Nb2", 5.5], ["P2", 0.4], ["Nb2", 6.4], ["P2", 0.6], ["Nb2", 21.9], ["P2", 1.3]], "surface_states": {"about": "States with over three quarters of their weight within 5 Å of the outermost atoms. We haven't tested which of them are topological.", "percent_of_the_conductance": 50, "percent_of_the_atoms_that_lie_there": 43}}, "structure_in_r²SCAN": {"repeat_A": [[4.7377, 0.0, 0.0], [0.0, 6.2069, 0.0]], "currents'_directions": {"[1-10]": [1.0, 0.0, 0.0], "[11-1]": [0.0, -1.0, 0.0]}, "atoms_A": [["P", 3.482, 1.527, 7.428], ["P", 0.071, 4.631, 7.428], ["Nb", 1.164, 2.427, 7.931], ["Nb", 2.389, 5.53, 7.931], ["P", 1.208, 0.654, 9.675], ["P", 2.346, 3.758, 9.675], ["Nb", 3.561, 1.545, 10.005], ["Nb", -0.008, 4.648, 10.005], ["P", 3.551, 5.963, 11.861], ["P", 0.002, 2.859, 11.861], ["Nb", 1.188, 0.64, 12.229], ["Nb", 2.366, 3.744, 12.229], ["P", 1.183, 5.065, 14.052], ["P", 2.37, 1.961, 14.052], ["Nb", 3.554, 5.943, 14.414], ["Nb", 0.0, 2.839, 14.414], ["P", 3.553, 4.158, 16.243], ["P", 0.0, 1.055, 16.243], ["Nb", 1.185, 5.037, 16.605], ["Nb", 2.369, 1.934, 16.605], ["P", 1.184, 3.251, 18.433], ["P", 2.369, 0.148, 18.433], ["Nb", 3.553, 4.13, 18.796], ["Nb", 0.0, 1.026, 18.796], ["P", 3.552, 2.344, 20.624], ["P", 0.001, 5.448, 20.624], ["Nb", 1.184, 3.223, 20.986], ["Nb", 2.369, 0.119, 20.986], ["P", 1.183, 1.436, 22.814], ["P", 2.37, 4.54, 22.814], ["Nb", 3.553, 2.315, 23.176], ["Nb", 0.0, 5.419, 23.176], ["P", 3.552, 0.53, 25.005], ["P", 0.001, 3.633, 25.005], ["Nb", 1.185, 1.409, 25.366], ["Nb", 2.368, 4.512, 25.366], ["P", 1.184, 5.83, 27.197], ["P", 2.37, 2.727, 27.197], ["Nb", 3.554, 0.503, 27.555], ["Nb", -0.001, 3.607, 27.555], ["P", 3.551, 4.923, 29.383], ["P", 0.002, 1.82, 29.383], ["Nb", 1.186, 5.803, 29.75], ["Nb", 2.368, 2.7, 29.75], ["P", 1.187, 4.016, 31.594], ["P", 2.366, 0.912, 31.594], ["Nb", 3.557, 4.9, 31.924], ["Nb", -0.004, 1.797, 31.924], ["P", 3.538, 3.111, 33.731], ["P", 0.015, 0.007, 33.731], ["Nb", 1.188, 3.995, 34.165], ["Nb", 2.366, 0.892, 34.165], ["P", 1.183, 2.216, 36.119], ["P", 2.371, 5.32, 36.119], ["Nb", 3.571, 3.105, 36.138], ["Nb", -0.018, 0.001, 36.138]], "their_moments_muB": [0.0, 0.0, 0.0, 0.0, 0.0, 0.0, 0.0, 0.0, 0.0, 0.0, 0.0, 0.0, 0.0, 0.0, 0.0, 0.0, 0.0, 0.0, 0.0, 0.0, 0.0, 0.0, 0.0, 0.0, 0.0, 0.0, 0.0, 0.0, 0.0, 0.0, 0.0, 0.0, 0.0, 0.0, 0.0, 0.0, 0.0, 0.0, 0.0, 0.0, 0.0, 0.0, 0.0, 0.0, 0.0, 0.0, 0.0, 0.0, -0.01, -0.01, 0.0, 0.0, -0.02, -0.02, 0.67, 0.67]}, "notes_on_the_results": {"doubts": ["It has moments in r²SCAN, unlike the bulk in these runs. r²SCAN tends to overestimate a metal's moments, so they may be too large or spurious.", "The methods differ by over half on the largest moment, which is part of their spread."]}, "run_times": ["r²SCAN relaxation of a bulk crystal, in VASP, 2 runs (4 atoms): 45 to 303 s each on 16 vCPUs (AMD EPYC, Intel Xeon).", "r²SCAN bands of a bulk crystal, in VASP (4 atoms): 7,764 s on 32 vCPUs (AMD EPYC).", "PBEsol relaxation of a bulk crystal, in VASP, 2 runs (4 atoms): 20 to 93 s each on 16 vCPUs (AMD EPYC).", "PBEsol bands of a bulk crystal, in VASP (4 atoms): 2,304 s on 32 vCPUs (AMD EPYC).", "RPBE relaxation of a bulk crystal, in VASP, 2 runs (4 atoms): 23 to 115 s each on 16 vCPUs (AMD EPYC).", "RPBE bands of a bulk crystal, in VASP (4 atoms): 3,705 s on 32 vCPUs (AMD EPYC).", "PBEsol bands with spin–orbit coupling of a bulk crystal, in VASP (4 atoms): 16,345 s on 32 vCPUs (Intel Xeon).", "PBEsol relaxation of a film, in VASP, 2 runs (56 atoms): 12,893 to 27,086 s each on 32 vCPUs (AMD EPYC, Intel Xeon).", "r²SCAN relaxation of a film, in VASP, 2 runs (56 atoms): 23,240 to 26,964 s each on 32 vCPUs (AMD EPYC).", "r²SCAN single point of a film, in VASP, 3 runs (56 atoms): 15,465 to 20,140 s each on 32 vCPUs (AMD EPYC, Intel Xeon).", "single point or bands in VASP, with no result as it passed its time limit: 60,004 s on 32 vCPUs (AMD EPYC).", "r²SCAN bands of a film, in VASP (56 atoms): 45,725 s on 32 vCPUs (AMD EPYC).", "r²SCAN single point of a bulk crystal, in VASP (4 atoms): 1,030 s on 16 vCPUs (AMD EPYC).", "PBEsol bands of a film, in VASP (56 atoms): 20,513 s on 32 vCPUs (AMD EPYC).", "PBEsol single point of a film, in VASP (56 atoms): 5,312 s on 32 vCPUs (AMD EPYC).", "PBEsol single point of a bulk crystal, in VASP (4 atoms): 200 s on 16 vCPUs (Intel Xeon).", "RPBE bands of a film, in VASP (56 atoms): 35,993 s on 32 vCPUs (AMD EPYC).", "RPBE single point of a film, in VASP (56 atoms): 15,916 s on 32 vCPUs (Intel Xeon).", "RPBE single point of a bulk crystal, in VASP (4 atoms): 369 s on 16 vCPUs (AMD EPYC).", "PBEsol bands with spin–orbit coupling of a film, in VASP (56 atoms): 32,702 s on 32 vCPUs (AMD EPYC)."]}